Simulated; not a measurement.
{"formula": "Na2LaYS4", "space_group": "P2/m", "property": "spin–orbit splittings at the band edges", "method": {"name": "r²SCAN with spin–orbit coupling", "program": "dft", "known_error": "In our tests on 11 semiconductors with no atom heavier than tellurium, r²SCAN's split-off energies were typically 5% under the measured ones (in Carrier and Wei, arXiv:cond-mat/0403409), while its gaps are usually too narrow, and its spin splittings have had only one test against measurement (Sakano et al., arXiv:1205.3005)."}, "notes": ["The bands, and so the gap, were made self-consistent with spin–orbit coupling, with no atom moved.", "The crystal has an inversion, which with time reversal keeps every level twofold, so no band's spins are split.", "Coordinates of k are in the reciprocal axes of the conventional cell.", "The remaining notes are on the crystal's structure and ground state.", "The gap in r²SCAN is typically 20 to 30% too narrow, by our tests."], "values": {"r²SCAN_gap_without_the_coupling_eV": 2.79, "r²SCAN_gap_with_the_coupling_eV": 2.76, "valence_top_at": "Γ", "conduction_bottom_at": "zone-boundary point k = (0.5, 0.5, −0.5)", "valence_spin_splitting_meV": 0, "valence_spin_splitting_coefficient_α_eV_Å": 0, "conduction_spin_splitting_meV": 0, "conduction_spin_splitting_coefficient_α_eV_Å": 0}, "structure": {"cell": {"a": 7.034, "b": 4.099, "c": 7.109, "beta": 109.67}, "sites": [["Na", "1a", 0, 0, 0], ["Na", "1f", 0, 0.5, 0.5], ["La", "1e", 0.5, 0.5, 0], ["Y", "1g", 0.5, 0, 0.5], ["S", "2m", 0.2653, 0, 0.7431], ["S", "2n", 0.27, 0.5, 0.2671]], "relaxed_in": "r²SCAN", "starting_structure": "a calculated one from the Alexandria database"}, "ground_state": {"method": "r²SCAN", "program": "dft", "energy_above_hull_meV_per_atom": 12, "magnetic_order": "none"}, "notes_on_the_results": {"notes": ["Without the coupling, neither edge is a threefold level that lies clear of the other bands, so no split-off energy is given."]}, "run_times": {"this_property": ["r²SCAN+SOC single point with band energies (8 atoms, 54 k-points, with a search for the band edges over many further k-points): 8 s on 16 vCPUs (Intel Xeon)."]}}